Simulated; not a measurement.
{"formula": "MgTe", "space_group": "P4_2/mnm", "property": "lattice thermal conductivity", "of": {"temperature_K": 600}, "method": {"name": "the phonons' Boltzmann equation with three-phonon, four-phonon and isotope scattering, and wave-like tunnelling between branches, on forces from r²SCAN+rVV10", "program": "The DFT code, phono3py 4.13 and FourPhonon 1.3, with our own scripts for the force constants", "known_error": "In our tests near 300 K, some in PBEsol, crystals that were too anharmonic for this method or had imaginary modes came out at 0.3 to 4 times the measured value."}, "notes": ["Wavevectors q are in the reciprocal axes of the conventional cell.", "The values leave out spin–orbit coupling.", "The remaining notes are on the crystal's structure and ground state.", "The gap in r²SCAN+rVV10 is typically 20 to 30% too narrow, by our tests.", "With spin–orbit coupling a gap in r²SCAN+rVV10 is usually too narrow, so it needn't be nearer the real one than the gap without."], "caution": "Some of these results are doubtful; see the notes after them.", "values": {"conductivity_W_per_m_K": null}, "structure": {"cell": {"a": 7.739, "c": 4.643}, "sites": [["Mg", "4f", 0.1694, 0.1694, 0], ["Te", "4g", 0.1925, 0.8075, 0]], "relaxed_in": "r²SCAN+rVV10", "starting_structure": "a calculated one from the Alexandria database"}, "ground_state": {"method": "r²SCAN+rVV10", "program": "dft", "energy_above_hull_meV_per_atom": 38, "magnetic_order": "none"}, "notes_on_the_results": {"notes": ["The conductivity isn't settled, since in displacements as large as thermal motion's at 600 K the cubic forces are 33.6% of the harmonic ones, and we trust force constants of the lattice at rest only up to 30%. Its phonons' widths are on average 4.3% of their frequencies. The fitted force constants give no imaginary phonon.", "The solution itself came to 1.91 W/(m K), as a mean over directions. That and the figures below may be far off, and count as no values. In our tests, crystals that were too anharmonic mostly came out at 0.4 to 0.9 times their measured conductivities, but CuI at 4 times. The force constants were fitted to the forces in 90 randomly displaced supercells, with Born charges found by perturbation theory with r²SCAN.", "By direction, the solution came to 1.73 W/(m K) in the plane of a and b, and 2.26 along c.", "The heat capacity is 1.17 MJ/(m³ K). In displacements as large as classical thermal motion's, the cubic forces are 34% of the harmonic ones. The strongest bonds set that figure, which says little of a loosely held atom. Over all the modes, most of which carry little heat, the phonons' widths are on average 4.3% of their frequencies, and would be 2.1% without four-phonon scattering. Four-phonon collisions make 30% of the scattering of those that carry the heat.", "Half of the heat is carried by phonons below 37 cm⁻¹, and nine tenths below 84, in a spectrum that reaches 308 and whose widest gap runs from 138 to 197. Half is carried by free paths of over 14 nm, in modes that hold 3.7% of the heat capacity. Half is carried by phonons that are faster than 1.6 km/s, and half by those that live longer than 6.9 ps. These medians follow whichever modes still carry the heat, so more scattering can raise them.", "By frequency, in steps of 20 cm⁻¹ from zero, the shares of the heat are 24, 31, 21, 13, 5 and 4%, with 2% above 120. By branch, counted from the lowest at each wavevector, the first 6 carry 19, 25, 6, 14, 5 and 6%, and the other 18 together 24%.", "These are the 8 modes with the largest shares of the heat on this mesh of 1,377 wavevectors, each with its number of equivalent wavevectors, its frequency, speed and lifetime, and their joint share: branch 2 at q = (1/9, 0, 1/17), ×8, 11 cm⁻¹, 1.7 km/s, 95 ps, 2.2%; branch 2 at q = (1/9, 0, 0), ×4, 8 cm⁻¹, 1.8 km/s, 120 ps, 1.7%; branch 1 at q = (1/9, 0, 0), ×4, 8 cm⁻¹, 1.7 km/s, 130 ps, 1.7%; branch 2 at q = (1/9, 1/9, 1/17), ×8, 13 cm⁻¹, 1.7 km/s, 76 ps, 1.6%; branch 2 at q = (0, 0, 1/17), ×2, 7 cm⁻¹, 1.7 km/s, 230 ps, 1.4%; branch 1 at q = (0, 0, 1/17), ×2, 7 cm⁻¹, 1.7 km/s, 230 ps, 1.4%; branch 2 at q = (2/9, 1/9, 1/17), ×16, 20 cm⁻¹, 1.7 km/s, 35 ps, 1.3%; branch 4 at q = (1/9, 0, 1/17), ×8, 24 cm⁻¹, 3.6 km/s, 9.3 ps, 1.1%. The modes nearest Γ also stand for the longer waves that the mesh misses, so their shares, and those of the lowest frequencies, depend on the mesh. The four-phonon rates are sampled at random, so the lifetime and share of a mode that is scattered mostly that way can be far off.", "It would be 53% higher without four-phonon scattering, 1% higher with one isotope of each element, and 6% lower by relaxation times, which treat every collision as resisting the flow. Tunnelling between modes gives 5% of it, or 0.10 W/(m K), which is left out of the shares of the heat above. Our own correction for the longest sound waves, which phono3py's mesh samples poorly, gives 6% of the conductivity. In grains of 100 nm, whose walls scatter every phonon, it is 1.53 W/(m K), or 80% as much. That includes 0.10 W/(m K) of tunnelling, which was calculated again with the walls' scattering added to the modes' widths. Of the heat in those grains, tunnelling aside, half is carried below 43 cm⁻¹ and nine tenths below 91, and the lowest three branches carry 43%. With tunnelling, the conductivity within such a grain is 1.38 W/(m K) along a, 1.38 along b and 1.81 along c. Tunnelling isn't calculated again for the mean values without four-phonon scattering and with one isotope of each element, but is held at 0.10 W/(m K).", "By the fitted force constants, the lowest optical mode at Γ is 10 cm⁻¹, moving the atoms mostly perpendicular to c, with 88% of its kinetic energy on Te and 12% on Mg; and the lowest mode of the waves that double the cell, at X, is 30 cm⁻¹, moving the atoms mostly along c, with 84% of its kinetic energy on Te and 16% on Mg. Under 40 cm⁻¹ the fit can be off by tens of cm⁻¹, and can hide a weak instability. A mode can be low because its atoms are heavy, so these shares needn't show which atom is held most loosely.", "At 600 K its phonons are strongly damped. Heat then also shifts their frequencies, which is left out, and can change the value by a third or more.", "In its harmonic spectrum, by frozen waves, a mode at Γ or on the zone's boundary is too soft, beside the calculation's noise, to be sure of its frequency or that it's real.", "The remaining notes are on the crystal's structure and ground state.", "The crystal lies 38 meV per atom above another structure of this formula, a measured one (COD 1538744) in space group P6_3mc."]}, "run_times": {"this_property": ["Drawing of randomly displaced supercells: 1 s on 4 vCPUs (AMD EPYC).", "r²SCAN+rVV10 single point, 82 runs: from 5 s (24 atoms, 12 k-points) to 26 s (40 atoms, 2×2×2 k-mesh) on 16 vCPUs (AMD EPYC), summing to 17 min.", "r²SCAN+rVV10 single point, 12 runs (24 atoms): from 11 s to 14 s (both of those: 2×2×2 k-mesh) on 4 vCPUs (AMD EPYC), summing to 2.6 min.", "r²SCAN DFPT permittivity and Born charges with their ground state (8 atoms, 45 k-points, further k-points of its own for the field's response): 37 s on 4 vCPUs (AMD EPYC).", "phono3py and FourPhonon, phonon Boltzmann transport with three-phonon scattering and randomly sampled four-phonon processes, after a fit of force constants to given forces (8 atoms, 1,377 three-phonon q-points): 3.1 min on 16 vCPUs (AMD EPYC).", "Together these used 5.7 vCPU-hours."]}}